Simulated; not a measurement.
{"formula": "Ag2MnFe2(PO4)3", "space_group": "C2/c", "property": "orbital make-up of the electronic states", "method": {"name": "r²SCAN+U (U = 1.7 eV on Mn and 2.5 eV on Fe), with Löwdin's projections of the states", "program": "our DFT code", "known_error": "In our tests on eleven compounds of Cr to Ni, VASP's U, which acts on other orbitals than our DFT code's, gave the d states 1 to 9 points more of the valence edge, in one made the lowest empty state another band's, and moved the d states' centre up by up to 0.4 eV and the anion's p down by up to 0.6 in the five where those were compared, while another choice of orbitals often changes a share by 10 to 60% of itself."}, "notes": ["Our DFT code projects the states on free atoms' orbitals, made orthogonal by Löwdin's method, and our own script averages over energy, so counts and shares are approximate.", "A shell's centre is the mean energy of the middle 80% of its filled states, over all its element's atoms, and its marks are the means around their 10% and 90% points. Its count includes its share of the bonds, so a formally empty shell has one too.", "What a shell has below the lowest energy that is counted, as in the 2s bands of N, O and F, is left out, so its count can be short.", "Energies are from the valence-band top, and states are counted down to −12 eV. A shell may have gaps between its marks, so its centre is a mean and needn't be a level. Weight in a distant band can pull a mark far out, and the centre too.", "The U lowers the filled states of the shell that it acts on and raises the empty ones, so these figures depend on its size.", "The shares of the highest filled and the lowest empty state are means over any states that are degenerate with them. Those within 0.3 eV can differ, since a flatter band nearby can outweigh that state.", "The rest of the states lies in shells that aren't named, such as most elements' outer s, or in no orbital, as between the atoms. Most metals' empty p shells aren't projected on, so their neighbours' counts and shares take in part of that weight.", "The remaining notes are on the crystal's structure and ground state.", "In our tests on oxides, the gap in r²SCAN with a U missed measured ones by 0.5 eV on average, and was about as often too wide as too narrow.", "r²SCAN+U can choose the wrong magnetic order, or give one to a crystal that really has none."], "structure": {"cell": {"a": 12.056, "b": 12.627, "c": 6.536, "beta": 114.04}, "sites": [["Ag", "4a", 0, 0, 0], ["Ag", "4e", 0, 0.4923, 0.25], ["Mn", "4e", 0, 0.7668, 0.25], ["Fe", "8f", 0.2211, 0.3369, 0.6242], ["P", "4e", 0, 0.2141, 0.25], ["P", "8f", 0.2363, 0.3916, 0.1184], ["O", "8f", 0.0442, 0.2841, 0.4631], ["O", "8f", 0.102, 0.1412, 0.2504], ["O", "8f", 0.1289, 0.1026, 0.8334], ["O", "8f", 0.1643, 0.3361, 0.8903], ["O", "8f", 0.1784, 0.4978, 0.6061], ["O", "8f", 0.2222, 0.3259, 0.3071]], "relaxed_in": "r²SCAN+U (U = 1.7 eV on Mn and 2.5 eV on Fe)", "starting_structure": "a calculated one from the Materials Project"}, "values": {"filled_shells": {"Ag 4d": {"electrons_per_atom": 9.9, "centre_eV": -2.04, "lower_mark_eV": -3.8, "upper_mark_eV": -0.8}, "Mn 3d": {"electrons_per_atom": 5.2, "centre_eV": -2.74, "lower_mark_eV": -5.4, "upper_mark_eV": -1.0}, "Fe 3d": {"electrons_per_atom": 5.9, "centre_eV": -5.52, "lower_mark_eV": -8.0, "upper_mark_eV": -1.5}, "P 3p": {"electrons_per_atom": 1.0, "centre_eV": -6.82, "lower_mark_eV": -8.1, "upper_mark_eV": -3.9}, "O 2p": {"electrons_per_atom": 5.1, "centre_eV": -4.64, "lower_mark_eV": -8.1, "upper_mark_eV": -1.9}}, "shares_within_0.3_eV_of_the_valence_band_top_percent": {"Fe 3d": 87, "O 2p": 10, "Ag 4d": 1, "the rest": 1}, "shares_within_0.3_eV_of_the_conduction_band_bottom_percent": {"Fe 3d": 89, "O 2p": 10, "the rest": 1}, "shares_of_the_highest_filled_state_percent": {"Fe 3d": 82, "O 2p": 14, "Ag 4d": 2, "the rest": 1}, "shares_of_the_lowest_empty_state_percent": {"Fe 3d": 92, "O 2p": 7, "the rest": 1}}, "ground_state": {"method": "r²SCAN+U", "program": "our DFT code", "energy_above_hull_meV_per_atom": 4, "magnetic_order": "antiferromagnetic"}, "run_times": {"this_property": ["Our DFT code, r²SCAN+U single point with density of states (80 atoms, 48 k-points, 245-point k-mesh for the density of states, spin-polarised): 47 min on 16 vCPUs (Intel Xeon)."]}}